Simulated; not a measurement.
{"formula": "Ag3VO4", "space_group": "C2/c", "property": "electric field gradients and quadrupole couplings", "method": {"name": "r²SCAN", "program": "dft", "known_error": "In our tests on 74 crystals, 83 quadrupole couplings of various elements lay typically 10% from the measured ones, and within 25% four times in five, though small ones can be far off."}, "notes": ["The gradients are for atoms at rest. Vzz is the tensor's principal value of largest size. A coupling is the size of eQVzz/h, for the isotope's tabulated quadrupole moment Q (Stone, IAEA, INDC(NDS)-0833, 2021). A site's number counts its element's sites in the structure's order.", "The remaining notes are on the crystal's structure and ground state.", "r²SCAN puts Cu's and Ag's filled d levels too high, so such a compound's gap is typically 0.8 to 1.5 eV too narrow, and can close."], "values": {"sites": {"Ag1": {"Vzz_1e21_V_per_m2": 16.3, "asymmetry": 0.12}, "Ag2": {"Vzz_1e21_V_per_m2": -11.2, "asymmetry": 0.22}, "V": {"Vzz_1e21_V_per_m2": 1.86, "asymmetry": 0.45, "Vzz_axis": "at 43° to its shortest bond (to O)", "isotope": "51V", "quadrupole_coupling_size_MHz": 2.34, "highest_NQR_line_MHz": 0.49}, "O1": {"Vzz_1e21_V_per_m2": -2.63, "asymmetry": 0.3, "isotope": "17O", "quadrupole_coupling_size_MHz": 1.63, "highest_NQR_line_MHz": 0.481}, "O2": {"Vzz_1e21_V_per_m2": 2.42, "asymmetry": 0.64, "isotope": "17O", "quadrupole_coupling_size_MHz": 1.5, "highest_NQR_line_MHz": 0.421}}}, "structure": {"cell": {"a": 10.086, "b": 4.984, "c": 10.205, "beta": 115.68}, "sites": [["Ag", "4a", 0, 0, 0], ["Ag", "8f", 0.2377, 0.4527, 0.0944], ["V", "4e", 0, 0.5347, 0.25], ["O", "8f", 0.0928, 0.3318, 0.3981], ["O", "8f", 0.1209, 0.2665, 0.7132]], "relaxed_in": "r²SCAN", "starting_structure": "a measured one from the Crystallography Open Database"}, "ground_state": {"method": "r²SCAN", "program": "dft", "energy_above_hull_meV_per_atom": 0, "magnetic_order": "none"}, "notes_on_the_results": {"notes": ["By Löwdin's projections, V's d orbitals hold 3.32 electrons, and dxy + dx²−y² − (dxz + dyz)/2 − dz² is +0.02, with z along the axis of Vzz. These counts move charge from anions to cations, so they compare only between sites with like neighbours, and to about 0.03 electron. A positive imbalance makes Vzz more positive, but uneven p orbitals, which aren't counted, often outweigh it."]}, "run_times": {"this_property": ["r²SCAN single point with electric field gradients (16 atoms, 192 k-points): 9 s on 16 vCPUs (Intel Xeon).", "r²SCAN single point (16 atoms, 192 k-points): 13 s on 16 vCPUs (AMD EPYC).", "Together these used 5.9 vCPU-minutes."]}}